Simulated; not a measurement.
{"formula": "CaRh6Bi4", "space_group": "P-6m2", "property": "orbital make-up of the electronic states", "method": {"name": "r²SCAN, with Löwdin's projections of the states", "program": "our DFT code", "known_error": "In our tests on 61 crystals, our DFT code and VASP agreed within 0.05 eV on a centre and 1 point on a share nine times in ten, but another choice of orbitals often changes a share by 10 to 60% of itself, and typically moves a centre by 0.1 eV, or by 0.3 for an early metal's d and 0.7 for a metal's p."}, "notes": ["Our DFT code projects the states on free atoms' orbitals, made orthogonal by Löwdin's method, and our own script averages over energy, so counts and shares are approximate.", "A shell's centre is the mean energy of the middle 80% of its filled states, over all its element's atoms, and its marks are the means around their 10% and 90% points. Its count includes its share of the bonds, so a formally empty shell has one too.", "Energies are from the Fermi level, and states are counted down to −12 eV, or −17 for Bi 6s and Bi 6p. A shell may have gaps between its marks, so its centre is a mean and needn't be a level. Weight in a distant band can pull a mark far out, and the centre too.", "Densities of states are of both spins, and are converged to about 5%, except beside narrow peaks and in dips. Those at the Fermi level are averaged over about 0.1 eV, so beside a steep edge they take in its tail.", "The rest of the states lies in shells that aren't named, such as most elements' outer s, or in no orbital, as between the atoms. Most metals' empty p shells aren't projected on, so their neighbours' counts and shares take in part of that weight.", "The empty d shell of Ca is projected on for the shares, and not for the counts.", "The d shell of Ca is wide enough to take in part of the neighbours' states, so its weight at the Fermi level can be too high.", "These states are calculated without spin–orbit coupling, which would split Bi 6p."], "structure": {"cell": {"a": 7.806, "c": 4.098}, "sites": [["Ca", "1a", 0, 0, 0], ["Rh", "3j", 0.5373, 0.4627, 0], ["Rh", "3k", 0.2028, 0.7972, 0.5], ["Bi", "1c", "1/3", "2/3", 0], ["Bi", "3k", 0.8122, 0.1878, 0.5]], "relaxed_in": "r²SCAN", "starting_structure": "a calculated one from the Alexandria database"}, "values": {"filled_shells": {"Rh 4d": {"electrons_per_atom": 8.5, "centre_eV": -2.31, "lower_mark_eV": -4.4, "upper_mark_eV": -0.9}, "Bi 6s": {"electrons_per_atom": 1.7, "centre_eV": -11.9, "lower_mark_eV": -12.8, "upper_mark_eV": -7.8}, "Bi 6p": {"electrons_per_atom": 3.2, "centre_eV": -4.08, "lower_mark_eV": -5.7, "upper_mark_eV": -1.5}}, "states_at_the_fermi_level_per_eV_per_atom": 0.5, "mean_states_per_eV_per_atom_in_ranges_from_the_fermi_level": {"−1.5 to 0 eV": 0.97, "−0.3 to 0 eV": 0.46, "0 to 0.3 eV": 0.48, "0 to 1.5 eV": 0.5}, "shares_at_the_fermi_level_percent": {"Rh 4d": 69, "Bi 6p": 21, "Ca 3d": 4, "Bi 6s": 2, "the rest": 5}, "states_at_the_fermi_level_per_eV_per_atom_of_its_element": {"Ca 3d": 0.2, "Rh 4d": 0.63, "Bi 6s": 0.023, "Bi 6p": 0.29}}, "ground_state": {"method": "r²SCAN", "program": "our DFT code", "energy_above_hull_meV_per_atom": 79, "magnetic_order": "none"}, "notes_on_the_results": {"notes": ["Within 1.5 eV of the Fermi level the density of states, per eV and atom and averaged over about 0.1 eV, is highest (2.47) at −1.45 eV. It stays above half of that from −2.08 to −1.18 eV, which reaches beyond those 1.5 eV. Within 1.5 eV of the Fermi level it is lowest (0.35) at +1.15 eV."]}, "run_times": {"this_property": ["Our DFT code, r²SCAN single point with density of states, 2 runs (11 atoms, 324 k-points, 1,600-point k-mesh for the density of states): 65 to 90 s each on 16 vCPUs (Intel Xeon).", "Of these, the runs added for the analysis of the shells (methods run: r²SCAN) used 24 vCPU-minutes.", "Of these, the runs added for the analysis of the Fermi level (methods run: r²SCAN) used 17 vCPU-minutes.", "A calculation may also rest on runs that weren't added for it."]}}